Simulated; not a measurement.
{"formula": "Cr6CN2", "space_group": "P-31m", "property": "magnetic ground state among collinear orders", "method": {"name": "r²SCAN", "program": "dft", "known_error": "On metals of V to Ni other than oxides and halides in our tests, it told rightly whether a magnet has a net moment or is an antiferromagnet in 82 of 96, made strong magnets' net moments 14% too large on average, and gave moments to 13 of 22 that have no magnetic order. Its competing phases and elements may have used any of our builds. Put on one zero, their energies agreed within 0.13 meV per atom in nine of ten, but about one magnetic run in fifty ended in another state."}, "notes": ["The moments are spins alone, and a site's is that within a sphere whose radius is about 0.4 of its atom's shortest bond.", "Plain r²SCAN's moments in the antiferromagnetic metals that we tested were about right where the measured ones are large, but 1 to 2 μB too high where those are about 2 μB or less. Plain r²SCAN also gives moments, small or large, to many metals that have no magnetic order.", "r²SCAN puts the magnetic metals Cr, Fe and Co too low in energy beside many of their compounds, so this crystal's energy above the hull may be too high."], "caution": "Some of these results are doubtful; see the notes after them.", "structure": {"cell": {"a": 4.874, "c": 4.533}, "sites": [["Cr", "6k", 0.338, 0, 0.2461], ["C", "1a", 0, 0, 0], ["N", "2d", "1/3", "2/3", 0.5]], "relaxed_in": "r²SCAN", "starting_structure": "a calculated one, made by putting other elements into a structure from the Materials Project or the Crystallography Open Database and relaxing it with the learned potential PET-OMat"}, "values": {"magnetic_order": "antiferromagnetic", "kind_of_order_is_decided_in_this_method": true, "net_moment_μB_per_formula_unit": 0.0, "site_moments_μB": {"Cr": [1.94, -1.94, 1.7, -1.7], "C": [0.15, -0.15], "N": [0.08, -0.08]}, "list_of_orders": [{"order": "the ground state's order (spins opposed in 2/3 of the Cr–Cr pairs at 2.73 Å, 2/3 at 2.77 Å, 2/3 at 2.79 Å and none at 3.96 Å)", "energy_meV_per_magnetic_atom": -215}, {"order": "spins opposed in all of the Cr–Cr pairs at 2.73 Å, 1/3 at 2.77 Å, 73% at 2.79 Å and 1/3 at 3.96 Å", "energy_meV_per_magnetic_atom": -195}, {"order": "spins opposed in 1/3 of the Cr–Cr pairs at 2.73 Å, 1/3 at 2.77 Å, 2/3 at 2.79 Å and none at 3.96 Å", "energy_meV_per_magnetic_atom": -168}, {"order": "spins opposed in none of the Cr–Cr pairs at 2.73 Å, 2/3 at 2.77 Å, 73% at 2.79 Å and 1/3 at 3.96 Å", "energy_meV_per_magnetic_atom": -115}, {"order": "spins opposed in none of the Cr–Cr pairs at 2.73 Å, none at 2.77 Å, 1/5 at 2.79 Å and all at 3.96 Å (1.4 μB on Cr)", "energy_meV_per_magnetic_atom": -58}, {"order": "parallel spins (1.1 μB on Cr)", "energy_meV_per_magnetic_atom": 0}]}, "ground_state": {"method": "r²SCAN", "program": "dft", "energy_above_hull_meV_per_atom": 93}, "notes_on_the_results": {"notes": ["By their coarse meshes of k-points, the list's energies can be several meV off.", "Spins are opposed in 2/3 of the Cr–Cr pairs at 2.73 Å and in 2/3 at 2.77 Å. The spins form alternating (100) layers, 1.4 Å apart. The pairs that N bridges at over 140° are Cr–N–Cr at 3.96 Å (179°), all parallel.", "This is the lowest state found from 31 collinear starts. The list's distances and energies, per Cr, are from rougher runs with fewer k-points, on one structure close to the final one. With the two compared states relaxed and with the full k-points, this state lies 181 meV per Cr below parallel spins. The list leaves out further states, from −103 up.", "By our own fit to the orders' energies, the couplings compete. So a non-collinear order, which this search leaves out, is likely to be lower.", "In its magnetic order, a distortion strains the crystal by up to 1.0% and shifts atoms by up to 0.10 Å, which is averaged out in the structure that is given. Before that averaging, 1/3 of Cr has 2 N at 1.97 Å and 2/3 has 2 N at 1.99 and 2.00 Å."]}}